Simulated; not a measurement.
{"formula": "IrP3", "space_group": "Im-3", "property": "point defect", "of": {"defect": "O on P's site"}, "method": {"name": "DD-RSH-CAM supercell at one k-point, with the atoms held where r²SCAN left them after a search in PBEsol, and corrected for its size", "program": "VASP 6.6.1, with our DFT code for the band gap and the permittivities, and pydefect 0.10.1 for the correction", "known_error": "Seventeen donors' levels were 0.19 eV from measured ones on average, but the six deeper than 0.1 eV were 0.4 off and the worst 1.7."}, "notes": ["This method can miss carriers that trap themselves on low-spin Co in its oxides, so it may miss one on Ir here, and a shallow level may in truth be deep.", "Only the nearest neighbours are listed, so longer bonds may be left out.", "A shallow level's depth isn't the hybrid's own, since the model takes its mass and permittivity from the study in r²SCAN."], "caution": "Some of these results are doubtful; see the notes after them.", "structure": {"cell": {"a": 8.043}, "sites": [["Ir", "8c", 0.25, 0.25, 0.25], ["P", "24g", 0, 0.1392, 0.3542]], "relaxed_in": "r²SCAN", "starting_structure": "a calculated one from the Materials Project"}, "values": {"host_band_gap_eV": 0.51, "stable_charges": [0, -1], "transition_levels": [{"charges": "0/-1", "above_valence_band_eV": 0.0, "below_conduction_band_eV": 0.51, "kind": "shallow acceptor"}]}, "ground_state": {"method": "r²SCAN", "program": "our DFT code", "energy_above_hull_meV_per_atom": 0, "magnetic_order": "none"}, "notes_on_the_results": {"notes": ["Charges from +1 to −3 were calculated, in a supercell of 64 atoms whose images lie 11.4 Å apart. There, at one mean-value k-point, away from Γ, VASP relaxed 18 defect structures with PBEsol, and then, with r²SCAN, the best at each charge that the defect held. A relaxation stops, often at its first step in the second functional, once it is predicted to gain under 4 meV more in the first or 8 meV in the second, and that gain is counted. One that runs out of steps may have up to 50 meV left. The size correction (after Kumagai and Oba) uses a static permittivity of 15.9.", "VASP then ran DD-RSH-CAM on four of the defect's structures and on the perfect cell, with the atoms held. Those are the states that were stable in r²SCAN or might become so, and the hybrid hasn't tested any other charge. The valence-band top is the perfect cell's highest level, moved by r²SCAN's step from its k-point to the true top, and the gap of 0.5 eV is DD-RSH-CAM's by our DFT code. These values leave out spin–orbit coupling, which widens the ground state's gap by 0.06 eV. DD-RSH-CAM's share of exact exchange falls from 100% at short range to 8% at long range, which is the inverse of the crystal's electronic permittivity, and is half way between at 0.3 Å. Where a band edge is made of d levels whose shell isn't full, DD-RSH-CAM's gap can be far too wide: by 1 to 3 eV in the monoxides from MnO to NiO (Liu et al., 2020, J. Phys.: Condens. Matter 32, 015502). In our tests it is 0.7 eV too wide in TiO₂, whose shell is empty, and in LiCoO₂, whose cobalt has no moment, it is 6.5 eV where HSE06 gives 4.2.", "As the Fermi level rises through the gap, the defect's charge goes from 0 to −1. (0/−1) is shallow: no deeper state of its hole was found, and a hydrogen-like model with a calculated band mass of 0.16 free-electron masses binds it by under 0.01 eV. No positive state was found to be stable in the gap.", "Counting from the valence-band top, the study from r²SCAN's energies, in HSE06's gap of 0.7 eV, has (0/−1) at 0.12 eV. That puts (0/−1) 0.60 eV below HSE06's conduction-band bottom.", "At a charge of −1, it has 1 P at 1.63 Å and 2 Ir at 2.41 Å, where P had 2 P at 2.24 to 2.35 Å and 2 Ir at 2.35 Å (of which 1 P is now 3.07 Å away), and lies 0.7 Å off the site.", "At a charge of −3, DD-RSH-CAM leaves a force of 1.2 eV/Å, net of any in the perfect cell, on an atom of a localised state that misses being stable by 0.42 eV, so that state might gain up to some tenths of an eV by relaxing.", "The remaining notes are on the crystal's structure and ground state.", "In r²SCAN, a gap as narrow as this crystal's is often half the real one, or less."]}, "run_times": {"this_property": ["Our DFT code, r²SCAN DFPT permittivity and Born charges with their ground state (16 atoms, 6×6×6 k-mesh, further k-points of its own for the field's response): 26 s on 16 vCPUs (AMD EPYC).", "Our DFT code, RPA@r²SCAN dielectric matrix at one q-point with its ground state (16 atoms, 2 k-points, 1,085 empty bands, 150 eV screening cutoff): 19 s on 16 vCPUs (AMD EPYC).", "Our DFT code, DD-RSH-CAM single point (16 atoms, 4×4×4 k-mesh): 25 s on 16 vCPUs (AMD EPYC).", "Our DFT code, DD-RSH-CAM's screened stand-in single point with band energies (16 atoms, 4×4×4 k-mesh, bands at 2 k-points): 47 s on 16 vCPUs (AMD EPYC).", "Our DFT code, r²SCAN single point (16 atoms, 32 k-points): 8 s on 4 vCPUs (AMD EPYC).", "Our DFT code, HSE06 single point with band energies (16 atoms, 4×4×4 k-mesh, bands at 2 k-points): 63 s on 16 vCPUs (AMD EPYC).", "Our DFT code, r²SCAN single point with band energies (16 atoms, 5×5×5 k-mesh, bands at 4 k-points): 10 s on 4 vCPUs (AMD EPYC).", "Our DFT code, r²SCAN DFPT Γ-point phonons, permittivity and Born charges with their ground state (16 atoms, 6×6×6 k-mesh, further k-points of its own for the field's response): 79 s on 16 vCPUs (AMD EPYC).", "pydefect, finite-size charge corrections, 22 runs: 2 to 3 s each on 4 vCPUs (AMD EPYC), summing to 48 s.", "Its runs, timed or not, include those on the perfect crystal, and the semilocal search for the defect's structures."]}}